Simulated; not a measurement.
{"formula": "HfPN3", "space_group": "C2/c", "property": "band gap under pressure", "method": {"name": "r²SCAN, from cells of slightly less and more volume with the shape and atoms relaxed, at 0 K", "program": "dft", "known_error": "In our tests of r²SCAN on nine mostly stiff crystals without moments, the gap's dE/d ln V was on average 1.0 eV from the measured one and its dE/dP 7 meV per GPa, though a soft crystal's error per GPa can be many times that."}, "notes": ["The slopes leave out spin–orbit coupling, which can change them.", "The remaining notes are on the crystal's structure and ground state.", "The gap in r²SCAN is typically 20 to 30% too narrow, by our tests."], "caution": "Some of these results are doubtful; see the notes after them.", "values": {"gap_slope_with_pressure_meV_per_GPa": -8.3, "gap_slope_with_log_volume_eV": 1.73, "least_direct_gap_slope_with_log_volume_eV": null, "hydrostatic_bulk_modulus_GPa": 208}, "structure": {"cell": {"a": 9.774, "b": 8.764, "c": 5.234, "beta": 105.22}, "sites": [["Hf", "4e", 0, 0.1021, 0.25], ["Hf", "4e", 0, 0.6748, 0.25], ["P", "8f", 0.2095, 0.4068, 0.2553], ["N", "8f", 0.1202, 0.1048, 0.6546], ["N", "8f", 0.1282, 0.2561, 0.1327], ["N", "8f", 0.1428, 0.4677, 0.5044]], "relaxed_in": "r²SCAN", "starting_structure": "a guess, made by putting other elements into another crystal's structure, and relaxing or resizing it with learned potentials"}, "ground_state": {"method": "r²SCAN", "program": "dft", "energy_above_hull_meV_per_atom": 0, "band_gap_eV": 2.74, "band_gap_with_spin_orbit_eV": 2.74, "magnetic_order": "none"}, "notes_on_the_results": {"notes": ["With 2% less and more volume (steps of 0.02 in ln V), and the shape and atoms relaxed, the pressure changes by +4.45 and −3.85 GPa, which is a bulk modulus of 208 GPa. Each 1% of volume changes a by 0.34%, b by 0.35% and c by 0.39%, and the angles too.", "The r²SCAN gap changes by −36 meV when squeezed and by +33 meV when stretched, so dE/d ln V is 1.73 eV and dE/dP is −8.3 meV per GPa.", "The least direct gap changes by −12 meV when squeezed and by −1 meV when stretched. Those make no single slope. The squeezed side alone gives a dE/d ln V of 0.59 eV and the stretched side −0.03, and neither counts as a result.", "The remaining notes are on the crystal's structure and ground state.", "Started from a learned potential's guess instead, DFT relaxes the crystal into another form, with space group C2/c and 11.52 Å³ per atom, which is 8 meV per atom lower, and which the energy above the hull doesn't count."]}, "run_times": {"this_property": ["r²SCAN relaxation in a fixed cell, 9 runs (20 atoms, 180 k-points): from 12 s (1 step) to 33 s (5 steps) on 16 vCPUs (AMD EPYC), summing to 4.0 min.", "r²SCAN single point with band energies, 3 runs (20 atoms, bands at 60 k-points): from 7 s to 11 s (both of those: 48 k-points) on 16 vCPUs (AMD EPYC), summing to 28 s.", "Together these used 72 vCPU-minutes."]}}